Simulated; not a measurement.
{"series": "A molecule breaks one of a surface atom's bonds (the etchant: HF; the surface: Ge(110), with one H on each top Ge atom; the site: 1; the bond: to *GeH (a chain bond); the atom's end groups: H; the atom's bonds to the solid: 3)", "what_changes": "the proton's relay", "about": "These values are gathered from the members' own records, and the series may have further members that aren't given here. A pair of members is compared in the methods that have both. The methods disagree on it if two put it in opposite orders, each by more than any stated margin, and it's otherwise too close to tell if one is within that margin. Signs are counted likewise. A percentage is null where the mean size is within the margin. Agreement between methods doesn't show that they're right.", "quantities": [{"quantity": "the barrier from the lowest earlier minimum on the surface to the saddle, in eV", "methods_and_checks": ["Plane-wave PAW DFT on slabs in VASP 6.6.1, with no zero-point terms. A learned potential proposed the structures, r²SCAN+rVV10 converged them, and any other method is a single point on those. Where 17 saddles from the same search were set against experiments, mostly for small molecules on silicon and metals, r²SCAN+rVV10's energy from the gas was off by 0.38 eV on average (70% of their mean size), and too low in 16. Against seven measured activation energies of eliminations from silanes, halodisilanes and germanes in the gas, r²SCAN+rVV10 with zero-point terms was off by 0.18 eV on average (8%), and missed our mark on the changes between like reactions (0.28 eV off, or about 100% of their mean size). On those molecules ωB97M-V (7%) and CCSD(T) (5%) met our marks. The highest step of one atom's removal didn't predict the measured activation energies of eight whole etches of Si and SiO₂, and missed our mark. Three of those, all by halogens or their atoms, had a stage for which no path to a stable product was found, and the other five were off by 0.8 eV on average (about 80%). These checks, and any counts of repeated searches, are from calculations in our DFT code, another code. The quickest 26 of 28 steps that were searched afresh in both codes had the same sort of outcome, though in one a search found only a part of the path. Their r²SCAN+rVV10 barriers and other energies differed by a mean 0.018 eV (under 2%), and by at most 0.05 eV but for two reaction energies (0.13 and 0.28 eV), whose searches probably found different products. The other 2 weren't compared. RPBE has no dispersion term, so can put a state that dispersion binds, as it does a large adsorbed molecule, far too high. The methods' agreement is therefore also counted without it. A value “on a cluster” is a hybrid's on the slab, corrected to the named method on a cluster that is cut from it, and so isn't independent of that hybrid's."], "members": [{"member": "H₂O", "note": "Its own record lists a doubt.", "r²SCAN+rVV10": 2.08, "HSE06-D3(BJ)": 2.25, "rev-vdW-DF2": 1.96, "RPBE": 2.35, "ωB97M-V on a cluster": 2.34}, {"member": "none", "r²SCAN+rVV10": 1.91, "HSE06-D3(BJ)": 2.08, "rev-vdW-DF2": 1.8, "RPBE": 2.04, "ωB97M-V on a cluster": 2.12}], "agreement": {"margin": 0.03, "all methods but RPBE and ωB97M-V on a cluster": {"on_each_member's_sign": {"agree": 2, "disagree": 0}, "on_each_pair's_order": {"agree": 1, "disagree": 0}}, "all methods": {"on_each_member's_sign": {"agree": 2, "disagree": 0}, "on_each_pair's_order": {"agree": 1, "disagree": 0}}, "HSE06-D3(BJ) against r²SCAN+rVV10": {"on_each_member's_sign": {"agree": 2, "disagree": 0}, "on_each_pair's_order": {"agree": 1, "disagree": 0}, "mean_difference": 0.17, "mean_absolute_difference_as_percent_of_the_mean_size": 8.5, "mean_absolute_difference_in_changes_between_members_as_percent_of_their_mean_size": 0.0}, "rev-vdW-DF2 against r²SCAN+rVV10": {"on_each_member's_sign": {"agree": 2, "disagree": 0}, "on_each_pair's_order": {"agree": 1, "disagree": 0}, "mean_difference": -0.115, "mean_absolute_difference_as_percent_of_the_mean_size": 5.8, "mean_absolute_difference_in_changes_between_members_as_percent_of_their_mean_size": 5.9}, "RPBE against r²SCAN+rVV10": {"on_each_member's_sign": {"agree": 2, "disagree": 0}, "on_each_pair's_order": {"agree": 1, "disagree": 0}, "mean_difference": 0.2, "mean_absolute_difference_as_percent_of_the_mean_size": 10.0, "mean_absolute_difference_in_changes_between_members_as_percent_of_their_mean_size": 82.4}, "ωB97M-V on a cluster against r²SCAN+rVV10": {"on_each_member's_sign": {"agree": 2, "disagree": 0}, "on_each_pair's_order": {"agree": 1, "disagree": 0}, "mean_difference": 0.235, "mean_absolute_difference_as_percent_of_the_mean_size": 11.8, "mean_absolute_difference_in_changes_between_members_as_percent_of_their_mean_size": 29.4}}}, {"quantity": "the largest rise on the whole way from the reactants to the products, any desorption included, in eV", "methods_and_checks": ["Plane-wave PAW DFT on slabs in VASP 6.6.1, with no zero-point terms. A learned potential proposed the structures, r²SCAN+rVV10 converged them, and any other method is a single point on those. Where 17 saddles from the same search were set against experiments, mostly for small molecules on silicon and metals, r²SCAN+rVV10's energy from the gas was off by 0.38 eV on average (70% of their mean size), and too low in 16. Against seven measured activation energies of eliminations from silanes, halodisilanes and germanes in the gas, r²SCAN+rVV10 with zero-point terms was off by 0.18 eV on average (8%), and missed our mark on the changes between like reactions (0.28 eV off, or about 100% of their mean size). On those molecules ωB97M-V (7%) and CCSD(T) (5%) met our marks. The highest step of one atom's removal didn't predict the measured activation energies of eight whole etches of Si and SiO₂, and missed our mark. Three of those, all by halogens or their atoms, had a stage for which no path to a stable product was found, and the other five were off by 0.8 eV on average (about 80%). These checks, and any counts of repeated searches, are from calculations in our DFT code, another code. The quickest 26 of 28 steps that were searched afresh in both codes had the same sort of outcome, though in one a search found only a part of the path. Their r²SCAN+rVV10 barriers and other energies differed by a mean 0.018 eV (under 2%), and by at most 0.05 eV but for two reaction energies (0.13 and 0.28 eV), whose searches probably found different products. The other 2 weren't compared. RPBE has no dispersion term, so can put a state that dispersion binds, as it does a large adsorbed molecule, far too high. The methods' agreement is therefore also counted without it. A value “on a cluster” is a hybrid's on the slab, corrected to the named method on a cluster that is cut from it, and so isn't independent of that hybrid's."], "members": [{"member": "H₂O", "note": "Its own record lists a doubt.", "r²SCAN+rVV10": 2.08, "HSE06-D3(BJ)": 2.25, "rev-vdW-DF2": 1.96, "RPBE": 2.35, "ωB97M-V on a cluster": 2.34}, {"member": "none", "r²SCAN+rVV10": 1.91, "HSE06-D3(BJ)": 2.08, "rev-vdW-DF2": 1.8, "RPBE": 2.04, "ωB97M-V on a cluster": 2.12}], "agreement": {"margin": 0.03, "all methods but RPBE and ωB97M-V on a cluster": {"on_each_member's_sign": {"agree": 2, "disagree": 0}, "on_each_pair's_order": {"agree": 1, "disagree": 0}}, "all methods": {"on_each_member's_sign": {"agree": 2, "disagree": 0}, "on_each_pair's_order": {"agree": 1, "disagree": 0}}, "HSE06-D3(BJ) against r²SCAN+rVV10": {"on_each_member's_sign": {"agree": 2, "disagree": 0}, "on_each_pair's_order": {"agree": 1, "disagree": 0}, "mean_difference": 0.17, "mean_absolute_difference_as_percent_of_the_mean_size": 8.5, "mean_absolute_difference_in_changes_between_members_as_percent_of_their_mean_size": 0.0}, "rev-vdW-DF2 against r²SCAN+rVV10": {"on_each_member's_sign": {"agree": 2, "disagree": 0}, "on_each_pair's_order": {"agree": 1, "disagree": 0}, "mean_difference": -0.115, "mean_absolute_difference_as_percent_of_the_mean_size": 5.8, "mean_absolute_difference_in_changes_between_members_as_percent_of_their_mean_size": 5.9}, "RPBE against r²SCAN+rVV10": {"on_each_member's_sign": {"agree": 2, "disagree": 0}, "on_each_pair's_order": {"agree": 1, "disagree": 0}, "mean_difference": 0.2, "mean_absolute_difference_as_percent_of_the_mean_size": 10.0, "mean_absolute_difference_in_changes_between_members_as_percent_of_their_mean_size": 82.4}, "ωB97M-V on a cluster against r²SCAN+rVV10": {"on_each_member's_sign": {"agree": 2, "disagree": 0}, "on_each_pair's_order": {"agree": 1, "disagree": 0}, "mean_difference": 0.235, "mean_absolute_difference_as_percent_of_the_mean_size": 11.8, "mean_absolute_difference_in_changes_between_members_as_percent_of_their_mean_size": 29.4}}}, {"quantity": "the saddle's energy from the gas, in eV", "methods_and_checks": ["Plane-wave PAW DFT on slabs in VASP 6.6.1, with no zero-point terms. A learned potential proposed the structures, r²SCAN+rVV10 converged them, and any other method is a single point on those. Where 17 saddles from the same search were set against experiments, mostly for small molecules on silicon and metals, r²SCAN+rVV10's energy from the gas was off by 0.38 eV on average (70% of their mean size), and too low in 16. Against seven measured activation energies of eliminations from silanes, halodisilanes and germanes in the gas, r²SCAN+rVV10 with zero-point terms was off by 0.18 eV on average (8%), and missed our mark on the changes between like reactions (0.28 eV off, or about 100% of their mean size). On those molecules ωB97M-V (7%) and CCSD(T) (5%) met our marks. The highest step of one atom's removal didn't predict the measured activation energies of eight whole etches of Si and SiO₂, and missed our mark. Three of those, all by halogens or their atoms, had a stage for which no path to a stable product was found, and the other five were off by 0.8 eV on average (about 80%). These checks, and any counts of repeated searches, are from calculations in our DFT code, another code. The quickest 26 of 28 steps that were searched afresh in both codes had the same sort of outcome, though in one a search found only a part of the path. Their r²SCAN+rVV10 barriers and other energies differed by a mean 0.018 eV (under 2%), and by at most 0.05 eV but for two reaction energies (0.13 and 0.28 eV), whose searches probably found different products. The other 2 weren't compared. RPBE has no dispersion term, so can put a state that dispersion binds, as it does a large adsorbed molecule, far too high. The methods' agreement is therefore also counted without it. A value “on a cluster” is a hybrid's on the slab, corrected to the named method on a cluster that is cut from it, and so isn't independent of that hybrid's."], "members": [{"member": "H₂O", "note": "Its own record lists a doubt.", "r²SCAN+rVV10": 1.36, "HSE06-D3(BJ)": 1.59, "rev-vdW-DF2": 1.31, "RPBE": 2.08, "ωB97M-V on a cluster": 1.7}, {"member": "none", "r²SCAN+rVV10": 1.75, "HSE06-D3(BJ)": 1.94, "rev-vdW-DF2": 1.65, "RPBE": 2.03, "ωB97M-V on a cluster": 1.99}], "agreement": {"margin": 0.03, "all methods but RPBE and ωB97M-V on a cluster": {"on_each_member's_sign": {"agree": 2, "disagree": 0}, "on_each_pair's_order": {"agree": 1, "disagree": 0}}, "all methods": {"on_each_member's_sign": {"agree": 2, "disagree": 0}, "on_each_pair's_order": {"agree": 0, "disagree": 1}}, "HSE06-D3(BJ) against r²SCAN+rVV10": {"on_each_member's_sign": {"agree": 2, "disagree": 0}, "on_each_pair's_order": {"agree": 1, "disagree": 0}, "mean_difference": 0.21, "mean_absolute_difference_as_percent_of_the_mean_size": 13.5, "mean_absolute_difference_in_changes_between_members_as_percent_of_their_mean_size": 10.3}, "rev-vdW-DF2 against r²SCAN+rVV10": {"on_each_member's_sign": {"agree": 2, "disagree": 0}, "on_each_pair's_order": {"agree": 1, "disagree": 0}, "mean_difference": -0.075, "mean_absolute_difference_as_percent_of_the_mean_size": 4.8, "mean_absolute_difference_in_changes_between_members_as_percent_of_their_mean_size": 12.8}, "RPBE against r²SCAN+rVV10": {"on_each_member's_sign": {"agree": 2, "disagree": 0}, "on_each_pair's_order": {"agree": 0, "disagree": 1}, "mean_difference": 0.5, "mean_absolute_difference_as_percent_of_the_mean_size": 32.2, "mean_absolute_difference_in_changes_between_members_as_percent_of_their_mean_size": 112.8}, "ωB97M-V on a cluster against r²SCAN+rVV10": {"on_each_member's_sign": {"agree": 2, "disagree": 0}, "on_each_pair's_order": {"agree": 1, "disagree": 0}, "mean_difference": 0.29, "mean_absolute_difference_as_percent_of_the_mean_size": 18.6, "mean_absolute_difference_in_changes_between_members_as_percent_of_their_mean_size": 25.6}}}, {"quantity": "the adsorption energy, in eV", "methods_and_checks": ["Plane-wave PAW DFT on slabs in VASP 6.6.1, with no zero-point terms. A learned potential proposed the structures, r²SCAN+rVV10 converged them, and any other method is a single point on those. Where 17 saddles from the same search were set against experiments, mostly for small molecules on silicon and metals, r²SCAN+rVV10's energy from the gas was off by 0.38 eV on average (70% of their mean size), and too low in 16. Against seven measured activation energies of eliminations from silanes, halodisilanes and germanes in the gas, r²SCAN+rVV10 with zero-point terms was off by 0.18 eV on average (8%), and missed our mark on the changes between like reactions (0.28 eV off, or about 100% of their mean size). On those molecules ωB97M-V (7%) and CCSD(T) (5%) met our marks. The highest step of one atom's removal didn't predict the measured activation energies of eight whole etches of Si and SiO₂, and missed our mark. Three of those, all by halogens or their atoms, had a stage for which no path to a stable product was found, and the other five were off by 0.8 eV on average (about 80%). These checks, and any counts of repeated searches, are from calculations in our DFT code, another code. The quickest 26 of 28 steps that were searched afresh in both codes had the same sort of outcome, though in one a search found only a part of the path. Their r²SCAN+rVV10 barriers and other energies differed by a mean 0.018 eV (under 2%), and by at most 0.05 eV but for two reaction energies (0.13 and 0.28 eV), whose searches probably found different products. The other 2 weren't compared. RPBE has no dispersion term, so can put a state that dispersion binds, as it does a large adsorbed molecule, far too high. The methods' agreement is therefore also counted without it. A value “on a cluster” is a hybrid's on the slab, corrected to the named method on a cluster that is cut from it, and so isn't independent of that hybrid's."], "members": [{"member": "H₂O", "note": "Its own record lists a doubt.", "r²SCAN+rVV10": -0.72, "HSE06-D3(BJ)": -0.66, "rev-vdW-DF2": -0.65, "RPBE": -0.27, "ωB97M-V on a cluster": -0.64}, {"member": "none", "r²SCAN+rVV10": -0.17, "HSE06-D3(BJ)": -0.15, "rev-vdW-DF2": -0.15, "RPBE": -0.01, "ωB97M-V on a cluster": -0.13}], "agreement": {"margin": 0.03, "all methods but RPBE and ωB97M-V on a cluster": {"on_each_member's_sign": {"agree": 2, "disagree": 0}, "on_each_pair's_order": {"agree": 1, "disagree": 0}}, "all methods": {"on_each_member's_sign": {"agree": 1, "disagree": 0, "too_close_to_tell": 1}, "on_each_pair's_order": {"agree": 1, "disagree": 0}}, "HSE06-D3(BJ) against r²SCAN+rVV10": {"on_each_member's_sign": {"agree": 2, "disagree": 0}, "on_each_pair's_order": {"agree": 1, "disagree": 0}, "mean_difference": 0.04, "mean_absolute_difference_as_percent_of_the_mean_size": 9.0, "mean_absolute_difference_in_changes_between_members_as_percent_of_their_mean_size": 7.3}, "rev-vdW-DF2 against r²SCAN+rVV10": {"on_each_member's_sign": {"agree": 2, "disagree": 0}, "on_each_pair's_order": {"agree": 1, "disagree": 0}, "mean_difference": 0.045, "mean_absolute_difference_as_percent_of_the_mean_size": 10.1, "mean_absolute_difference_in_changes_between_members_as_percent_of_their_mean_size": 9.1}, "RPBE against r²SCAN+rVV10": {"on_each_member's_sign": {"agree": 1, "disagree": 0, "too_close_to_tell": 1}, "on_each_pair's_order": {"agree": 1, "disagree": 0}, "mean_difference": 0.305, "mean_absolute_difference_as_percent_of_the_mean_size": 68.5, "mean_absolute_difference_in_changes_between_members_as_percent_of_their_mean_size": 52.7}, "ωB97M-V on a cluster against r²SCAN+rVV10": {"on_each_member's_sign": {"agree": 2, "disagree": 0}, "on_each_pair's_order": {"agree": 1, "disagree": 0}, "mean_difference": 0.06, "mean_absolute_difference_as_percent_of_the_mean_size": 13.5, "mean_absolute_difference_in_changes_between_members_as_percent_of_their_mean_size": 7.3}}}, {"quantity": "the reaction energy, in eV", "methods_and_checks": ["Plane-wave PAW DFT on slabs in VASP 6.6.1, with no zero-point terms. A learned potential proposed the structures, r²SCAN+rVV10 converged them, and any other method is a single point on those. Where 17 saddles from the same search were set against experiments, mostly for small molecules on silicon and metals, r²SCAN+rVV10's energy from the gas was off by 0.38 eV on average (70% of their mean size), and too low in 16. Against seven measured activation energies of eliminations from silanes, halodisilanes and germanes in the gas, r²SCAN+rVV10 with zero-point terms was off by 0.18 eV on average (8%), and missed our mark on the changes between like reactions (0.28 eV off, or about 100% of their mean size). On those molecules ωB97M-V (7%) and CCSD(T) (5%) met our marks. The highest step of one atom's removal didn't predict the measured activation energies of eight whole etches of Si and SiO₂, and missed our mark. Three of those, all by halogens or their atoms, had a stage for which no path to a stable product was found, and the other five were off by 0.8 eV on average (about 80%). These checks, and any counts of repeated searches, are from calculations in our DFT code, another code. The quickest 26 of 28 steps that were searched afresh in both codes had the same sort of outcome, though in one a search found only a part of the path. Their r²SCAN+rVV10 barriers and other energies differed by a mean 0.018 eV (under 2%), and by at most 0.05 eV but for two reaction energies (0.13 and 0.28 eV), whose searches probably found different products. The other 2 weren't compared. RPBE has no dispersion term, so can put a state that dispersion binds, as it does a large adsorbed molecule, far too high. The methods' agreement is therefore also counted without it. A value “on a cluster” is a hybrid's on the slab, corrected to the named method on a cluster that is cut from it, and so isn't independent of that hybrid's. A relay comes back unchanged, so it can't change this energy. Any differences here only show which forms of the surface and the product each case's search found."], "members": [{"member": "H₂O", "note": "Its own record lists a doubt.", "r²SCAN+rVV10": 0.55, "HSE06-D3(BJ)": 0.7, "rev-vdW-DF2": 0.6, "RPBE": 1.0, "ωB97M-V on a cluster": 0.54}, {"member": "none", "r²SCAN+rVV10": 0.55, "HSE06-D3(BJ)": 0.7, "rev-vdW-DF2": 0.6, "RPBE": 1.01, "ωB97M-V on a cluster": 0.53}], "agreement": {"margin": 0.03, "all methods but RPBE and ωB97M-V on a cluster": {"on_each_member's_sign": {"agree": 2, "disagree": 0}, "on_each_pair's_order": {"agree": 0, "disagree": 0, "too_close_to_tell": 1}}, "all methods": {"on_each_member's_sign": {"agree": 2, "disagree": 0}, "on_each_pair's_order": {"agree": 0, "disagree": 0, "too_close_to_tell": 1}}, "HSE06-D3(BJ) against r²SCAN+rVV10": {"on_each_member's_sign": {"agree": 2, "disagree": 0}, "on_each_pair's_order": {"agree": 0, "disagree": 0, "too_close_to_tell": 1}, "mean_difference": 0.15, "mean_absolute_difference_as_percent_of_the_mean_size": 27.3, "mean_absolute_difference_in_changes_between_members_as_percent_of_their_mean_size": null}, "rev-vdW-DF2 against r²SCAN+rVV10": {"on_each_member's_sign": {"agree": 2, "disagree": 0}, "on_each_pair's_order": {"agree": 0, "disagree": 0, "too_close_to_tell": 1}, "mean_difference": 0.05, "mean_absolute_difference_as_percent_of_the_mean_size": 9.1, "mean_absolute_difference_in_changes_between_members_as_percent_of_their_mean_size": null}, "RPBE against r²SCAN+rVV10": {"on_each_member's_sign": {"agree": 2, "disagree": 0}, "on_each_pair's_order": {"agree": 0, "disagree": 0, "too_close_to_tell": 1}, "mean_difference": 0.455, "mean_absolute_difference_as_percent_of_the_mean_size": 82.7, "mean_absolute_difference_in_changes_between_members_as_percent_of_their_mean_size": null}, "ωB97M-V on a cluster against r²SCAN+rVV10": {"on_each_member's_sign": {"agree": 2, "disagree": 0}, "on_each_pair's_order": {"agree": 0, "disagree": 0, "too_close_to_tell": 1}, "mean_difference": -0.015, "mean_absolute_difference_as_percent_of_the_mean_size": 2.7, "mean_absolute_difference_in_changes_between_members_as_percent_of_their_mean_size": null}}}]}